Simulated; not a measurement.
{"series": "The resistance of grain boundaries in HfN (rock salt): the misorientation of the (111) twin, on other planes through [1-10]", "what_changes": "the plane's inclination to (111). A member keeps its usual name, which may be another description of the same boundary.", "about": "These values are gathered from the members' own records, and the series may have further members that aren't given here. A pair of members is compared in the methods that have both. The methods disagree on it if two put it in opposite orders, each by more than any stated margin, and it's otherwise too close to tell if one is within that margin. Signs are counted likewise. A percentage is null where the mean size is within the margin. Agreement between methods doesn't show that they're right.", "quantities": [{"quantity": "the specific resistance at 300 K, in fΩ m²", "methods_and_checks": [{"for": ["Σ3 (111)[1-10] symmetric tilt boundary, at 0.0°", "Σ3 (55-1)/(117)[1-10] asymmetric tilt boundary, at 43.3°", "Σ3 (11-1)/(-1-15)[1-10] asymmetric tilt boundary, at 70.5°", "Σ3 (112)[1-10] symmetric tilt boundary, at 90.0°"], "about": "Landauer transmission from plane-wave DFT, in r²SCAN, PBEsol, LAK (the meta-GGA of Lebeda, Aschebrock and Kümmel) and PBEsol+SOC (with spin–orbit coupling), across one flat, ordered boundary that r²SCAN relaxed from potentials' proposals. The resistance leaves out the perfect crystals' ballistic one. We found no usable measurement of the resistance of a boundary or fault in such a compound. On elemental metals' clean boundaries this method missed its lab check, as in earlier studies, since real polycrystals resisted up to several times as much."}, {"for": ["Σ3 (110)/(114)[1-10] asymmetric tilt boundary, at 35.3°", "Σ3 (22-1)/(001)[1-10] asymmetric tilt boundary, at 54.7°"], "about": "Landauer transmission from plane-wave DFT, in r²SCAN, PBEsol and LAK (the meta-GGA of Lebeda, Aschebrock and Kümmel), across one flat, ordered boundary that r²SCAN relaxed from potentials' proposals. The resistance leaves out the perfect crystals' ballistic one. We found no usable measurement of the resistance of a boundary or fault in such a compound. On elemental metals' clean boundaries this method missed its lab check, as in earlier studies, since real polycrystals resisted up to several times as much."}], "members": [{"member": "Σ3 (111)[1-10] symmetric tilt boundary, at 0.0°", "note": "In the transmission's longer slab r²SCAN leaves a force of 0.24 eV/Å on a relaxed atom.", "r²SCAN": 0.748, "PBEsol": 0.634, "LAK": 0.819, "PBEsol+SOC": 0.652}, {"member": "Σ3 (110)/(114)[1-10] asymmetric tilt boundary, at 35.3°", "note": "Its disturbed atoms lie in separate layers, or spread over more than 9 Å, so it may include a fault beside the named boundary, and its values are those of the whole. Few or none of the search's random starts led straight to this form, so a lower one may well exist. In the transmission's longer slab r²SCAN leaves a force of 0.33 eV/Å on a relaxed atom.", "r²SCAN": 1.81, "PBEsol": 1.64, "LAK": 1.91}, {"member": "Σ3 (55-1)/(117)[1-10] asymmetric tilt boundary, at 43.3°", "note": "In the transmission's longer slab r²SCAN leaves a force of 0.29 eV/Å on a relaxed atom.", "r²SCAN": 1.87, "PBEsol": 1.72, "LAK": 1.96, "PBEsol+SOC": 1.79}, {"member": "Σ3 (22-1)/(001)[1-10] asymmetric tilt boundary, at 54.7°", "note": "Few or none of the search's random starts led straight to this form, so a lower one may well exist. In the transmission's longer slab r²SCAN leaves a force of 0.20 eV/Å on a relaxed atom.", "r²SCAN": 2.04, "PBEsol": 1.91, "LAK": 2.09}, {"member": "Σ3 (11-1)/(-1-15)[1-10] asymmetric tilt boundary, at 70.5°", "note": "In the transmission's longer slab r²SCAN leaves a force of 0.25 eV/Å on a relaxed atom.", "r²SCAN": 1.82, "PBEsol": 1.75, "LAK": 1.88, "PBEsol+SOC": 1.75}, {"member": "Σ3 (112)[1-10] symmetric tilt boundary, at 90.0°", "r²SCAN": 2.2, "PBEsol": 2.13, "LAK": 2.21, "PBEsol+SOC": 2.13}], "agreement": {"margin": 0.02, "all methods": {"on_each_member's_sign": {"agree": 6, "disagree": 0}, "on_each_pair's_order": {"agree": 13, "disagree": 2}}, "PBEsol against r²SCAN": {"on_each_member's_sign": {"agree": 6, "disagree": 0}, "on_each_pair's_order": {"agree": 13, "disagree": 1, "too_close_to_tell": 1}, "mean_difference": -0.117, "mean_absolute_difference_as_percent_of_the_mean_size": 6.7, "mean_absolute_difference_in_changes_between_members_as_percent_of_their_mean_size": 9.5}, "LAK against r²SCAN": {"on_each_member's_sign": {"agree": 6, "disagree": 0}, "on_each_pair's_order": {"agree": 14, "disagree": 0, "too_close_to_tell": 1}, "mean_difference": 0.0635, "mean_absolute_difference_as_percent_of_the_mean_size": 3.6, "mean_absolute_difference_in_changes_between_members_as_percent_of_their_mean_size": 7.3}, "PBEsol+SOC against r²SCAN": {"on_each_member's_sign": {"agree": 4, "disagree": 0}, "on_each_pair's_order": {"agree": 6, "disagree": 0}, "mean_difference": -0.079, "mean_absolute_difference_as_percent_of_the_mean_size": 4.8, "mean_absolute_difference_in_changes_between_members_as_percent_of_their_mean_size": 2.0}}}]}